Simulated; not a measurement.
{"material": "amorphous N₅₄Si₄₆ at 2.365 g/cm³", "family": "covalent amorphous films", "design": {"base": "Si", "second": "N", "second_percent": 54, "third": null, "third_percent": 0, "fourth": null, "fourth_percent": 0, "packing": 79}, "nominal_atomic_percent": {"N": 54.0, "Si": 46.0}, "method": "One cell of this glass, which learned potentials quenched from the melt and DFT then relaxed. One cell's values scatter about the glass's. Springs hindered gas molecules from forming while it was hot, and where there is Si they also hinder any O from bonding to C or H. The density is an input. So fast a quench leaves far more dangling bonds than a real film has, and the composition may really crystallise or unmix. VASP then calculated the cells in r²SCAN+rVV10 at one k-point, without spin. A cell counts as relaxed if no force is over 0.15 eV/Å. A learned potential proposes how the ions follow a strain or a field, and directions in which it slides are pinned. That can leave one cell's modulus a fifth too high. The moduli are Voigt's averages, an upper bound. Neighbours are counted within 0.4 Å of the sum of their covalent radii but not across four-membered rings, and their means are over the atoms other than hydrogen. The mean bond length averages each kind of bond's median, and leaves out bonds to hydrogen. The formation energy is from the elements' crystals and molecules, whose runs had their own cutoff and k-meshes, with no correction. The electrons' responses are plain r²SCAN's. The spectrum is of independent electrons on a finer mesh, with the empty bands raised by HSE06's shift. The index is at 633 nm, from ε∞ in a finite field, with that spectrum's dispersion. A defect's absorption can pull a cell's index below √ε∞.", "check_against_measurements": {"summary": "Against measurements on deposited films, at their measured densities, this method's mean error, and its root-mean-square error in a change, were: Young's modulus 15% high and 31% (9 cases, and 4 with no value); index 31% high and 76% (10 cases, and 7 with no value); dielectric constant κ 4% low and 23% (13 cases, and 1 with no value). Over amorphous materials of all sorts, they were 1% high and 2% for 50 bond lengths, and 1% high and 13% for 53 coordination numbers. The index did no better than predicting no change. No formation energy or thermal conductivity was compared.", "properties": {"Young's modulus": {"bar": "missed, with an error in a change of 31%, against a bar of 22% and 143% for predicting no change", "least_change_taken_as_resolved": "37%"}, "dielectric constant κ": {"bar": "missed, with an error in a change of 23%, against a bar of 15% and 40% for predicting no change", "least_change_taken_as_resolved": "27%"}, "mean bond length": {"bar": "missed, with an error in a change of 2.7% among films, against a bar of 2% and 22% for predicting no change", "least_change_taken_as_resolved": "4%"}, "mean coordination number": {"bar": "missed, with an error in a change of 13% (15% among films), against a bar of 10% and 69% for predicting no change", "least_change_taken_as_resolved": "17%"}}, "failed": {"refractive index": "an error in a change of 76%, against a bar of 3.5% and 18% for predicting no change"}}, "atoms_in_the_cell": {"N": 54, "Si": 46}, "density_g_per_cm3": 2.365, "youngs_modulus_gpa": 175.135, "mean_coordination": 3.42, "mean_bond_length_angstrom": 1.798, "formation_energy_ev_per_atom": -0.905, "pressure_gpa": -8.286, "bulk_modulus_gpa": 99.078, "shear_modulus_gpa": 72.646, "hse06_gap_between_levels_at_gamma_ev": 0.405, "failures": ["It gave no response to a field. Its gap in r²SCAN is under 0.25 eV, which is too narrow for a finite field."], "structure_from_the_learned_potential": {"cubic_cell_side_angstrom": 11.288, "positions_angstrom": {"N": [[4.107, 10.123, 6.033], [1.211, 7.849, 6.087], [4.102, 7.317, 6.027], [11.25, 7.284, 11.169], [7.115, 4.636, 9.944], [3.886, 0.639, 1.103], [11.187, 6.816, 8.268], [1.934, 0.721, 10.401], [4.262, 1.659, 6.092], [9.118, 3.486, 5.16], [6.178, 2.597, 0.833], [8.115, 1.41, 3.67], [4.719, 1.404, 9.92], [1.84, 5.171, 6.926], [10.3, 8.362, 1.947], [10.576, 9.68, 4.5], [4.772, 5.365, 3.173], [7.679, 4.05, 2.765], [3.292, 3.098, 11.086], [11.026, 1.505, 3.989], [6.421, 8.702, 7.039], [5.243, 2.758, 3.726], [2.666, 8.875, 4.013], [9.818, 0.619, 5.976], [2.35, 5.956, 4.314], [4.216, 5.353, 8.483], [2.041, 4.913, 1.693], [11.025, 10.364, 11.107], [8.536, 6.183, 0.584], [2.911, 2.962, 8.254], [10.407, 9.402, 7.39], [3.645, 7.201, 1.979], [5.774, 3.081, 8.023], [10.333, 5.302, 2.078], [4.304, 4.452, 5.929], [6.571, 11.035, 5.4], [6.159, 0.556, 2.654], [10.688, 5.828, 5.589], [1.258, 10.721, 5.652], [8.41, 7.198, 8.99], [2.409, 3.084, 4.566], [0.446, 3.43, 0.498], [1.651, 5.113, 9.894], [6.345, 5.911, 7.404], [3.445, 0.408, 3.822], [7.782, 9.515, 3.434], [8.859, 3.33, 0.429], [8.77, 7.34, 6.534], [2.084, 9.605, 1.168], [7.579, 1.78, 9.693], [4.797, 9.575, 2.476], [6.047, 0.194, 7.775], [10.101, 4.94, 9.965], [10.439, 1.75, 9.991]], "Si": [[1.994, 4.177, 0.109], [7.361, 3.09, 10.918], [6.698, 2.278, 2.703], [9.34, 10.825, 7.256], [0.146, 6.09, 9.84], [0.226, 0.498, 10.516], [0.248, 9.268, 5.97], [4.678, 5.977, 6.922], [2.584, 4.62, 5.396], [3.115, 2.04, 9.707], [2.596, 4.698, 8.496], [9.763, 7.755, 7.911], [9.364, 1.809, 4.725], [9.042, 1.005, 9.259], [3.241, 8.805, 2.357], [5.957, 4.711, 8.65], [0.44, 4.255, 2.07], [7.884, 4.626, 4.412], [9.47, 8.725, 3.522], [6.063, 1.521, 8.831], [2.599, 11.066, 0.441], [7.122, 10.325, 6.942], [0.139, 8.947, 0.65], [0.59, 6.382, 6.754], [9.197, 6.689, 4.983], [5.343, 6.775, 2.341], [10.095, 6.81, 1.149], [10.646, 4.172, 5.385], [6.119, 8.756, 3.467], [3.822, 1.989, 4.434], [11.104, 0.04, 4.875], [4.317, 2.998, 7.125], [4.656, 2.023, 0.273], [3.098, 5.755, 2.739], [0.74, 2.911, 4.003], [5.148, 8.709, 5.814], [5.137, 0.216, 6.285], [7.358, 7.278, 7.51], [2.581, 7.519, 5.082], [5.5, 4.344, 4.36], [2.811, 10.417, 4.898], [8.739, 4.67, 1.567], [7.267, 11.195, 3.807], [10.328, 3.404, 10.806], [4.614, 11.26, 2.54], [8.483, 5.816, 10.147]]}}, "structure_relaxed_by_dft": {"cubic_cell_side_angstrom": 11.288, "positions_angstrom": {"N": [[4.124, 10.146, 6.029], [1.182, 7.799, 6.067], [4.101, 7.348, 6.055], [11.285, 7.304, 11.193], [7.132, 4.653, 9.953], [3.832, 0.615, 1.102], [11.218, 6.829, 8.294], [1.918, 0.728, 10.351], [4.279, 1.674, 6.094], [9.065, 3.431, 5.105], [6.183, 2.555, 0.851], [8.094, 1.373, 3.574], [4.725, 1.415, 9.925], [1.872, 5.173, 6.962], [10.316, 8.377, 1.956], [10.605, 9.629, 4.468], [4.769, 5.375, 3.127], [7.662, 4.05, 2.75], [3.279, 3.082, 11.106], [11.044, 1.486, 3.942], [6.472, 8.724, 7.014], [5.225, 2.751, 3.731], [2.667, 8.87, 4.041], [9.761, 0.536, 5.831], [2.36, 5.947, 4.344], [4.226, 5.35, 8.489], [2.04, 4.874, 1.766], [11.096, 10.403, 11.122], [8.573, 6.211, 0.594], [2.93, 2.974, 8.267], [10.415, 9.392, 7.354], [3.557, 7.185, 1.947], [5.774, 3.095, 8.032], [10.328, 5.327, 2.112], [4.319, 4.467, 5.929], [6.596, 11.049, 5.419], [6.098, 0.527, 2.682], [10.677, 5.682, 5.677], [1.242, 10.702, 5.636], [8.43, 7.215, 8.988], [2.379, 3.076, 4.622], [0.434, 3.452, 0.567], [1.657, 5.101, 9.937], [6.347, 5.934, 7.416], [3.406, 0.412, 3.827], [7.771, 9.484, 3.433], [8.863, 3.367, 0.439], [8.804, 7.303, 6.54], [2.018, 9.604, 1.203], [7.597, 1.812, 9.691], [4.752, 9.545, 2.474], [6.064, 0.212, 7.788], [10.115, 4.983, 10.009], [10.482, 1.864, 9.966]], "Si": [[1.991, 4.166, 0.169], [7.382, 3.062, 10.916], [6.663, 2.232, 2.684], [9.398, 10.904, 7.294], [0.166, 6.106, 9.868], [0.172, 0.55, 10.46], [0.248, 9.233, 5.957], [4.677, 6.002, 6.936], [2.596, 4.625, 5.425], [3.112, 2.03, 9.706], [2.609, 4.697, 8.533], [9.792, 7.763, 7.915], [9.332, 1.776, 4.646], [9.16, 1.66, 8.744], [3.214, 8.759, 2.366], [5.974, 4.719, 8.661], [0.426, 4.268, 2.146], [7.898, 4.583, 4.4], [9.448, 8.714, 3.52], [6.097, 1.54, 8.856], [2.502, 11.081, 0.44], [7.162, 10.36, 6.965], [0.194, 8.99, 0.68], [0.581, 6.336, 6.775], [9.252, 6.601, 5.012], [5.408, 6.655, 1.946], [10.12, 6.828, 1.162], [10.538, 3.958, 5.855], [6.09, 8.597, 3.422], [3.803, 1.987, 4.444], [11.095, 0.004, 4.815], [4.329, 3.017, 7.127], [4.648, 1.996, 0.284], [3.12, 5.77, 2.767], [0.664, 2.954, 4.141], [5.19, 8.736, 5.751], [5.154, 0.231, 6.297], [7.379, 7.293, 7.505], [2.59, 7.508, 5.096], [5.48, 4.37, 4.288], [2.814, 10.412, 4.91], [8.731, 4.701, 1.572], [7.242, 11.151, 3.795], [10.345, 3.43, 10.828], [4.562, 11.22, 2.54], [8.487, 5.836, 10.167]]}}, "run_times": ["melt and quenches on learned NEPs in LAMMPS, and an anneal on PET-MAD-S 1.6, 6 runs (100 atoms): 2,339 to 4,100 s each on 4 vCPUs (AMD EPYC, Intel Xeon).", "r²SCAN+rVV10 relaxation in VASP, 3 runs (100 atoms): 665 to 1,430 s each on 16 vCPUs (Intel Xeon).", "r²SCAN response to a field in VASP, with no result: 64 s on 16 vCPUs (Intel Xeon).", "r²SCAN+rVV10 elastic constants in VASP, 3 runs (100 atoms): 722 to 1,560 s each on 16 vCPUs (Intel Xeon).", "HSE06 levels in VASP, 2 runs (100 atoms): 90 to 186 s each on 16 vCPUs (AMD EPYC, Intel Xeon).", "r²SCAN optical spectrum in VASP, 2 runs (100 atoms): 676 to 857 s each on 16 vCPUs (AMD EPYC).", "r²SCAN response to a field in VASP (100 atoms): 1,445 s on 16 vCPUs (AMD EPYC).", "r²SCAN response to a field in VASP (again, by damped steps, as the Born charges had missed their sum rule) (100 atoms): 2,786 s on 16 vCPUs (AMD EPYC).", "r²SCAN+rVV10 force constants in VASP (100 atoms): 504 s on 16 vCPUs (AMD EPYC)."]}